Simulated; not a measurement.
{"formula": "Cu2O", "space_group": "Pn-3m", "property": "large polarons", "method": {"name": "r²SCAN, by Fröhlich's model and Feynman's solution of it, from the band masses, the Born charges and the vibrations at Γ", "program": "dft", "known_error": "In our tests on six simple semiconductors and halides, the electrons' coupling lay within 20% of the value that follows from measurements in five (listed by Devreese, arXiv:cond-mat/0004497) and was half of it in CuCl (whose measured phonon we took from memory), and holes, edges of d or f bands and compounds of Pb, Bi or Po weren't tested."}, "notes": ["Masses are in electron masses, at the polar phonons' energy from each band edge, and α is the Fröhlich coupling. The model leaves out short-range forces, which can trap a carrier whatever its α.", "The remaining notes are on the crystal's structure and ground state.", "r²SCAN binds monovalent Cu in oxides too weakly against divalent Cu and the metal, by about 0.1 eV for each Cu atom in our test against measurement. So it makes Cu₂O unstable against CuO and Cu, though the real one is stable.", "r²SCAN puts Cu's and Ag's filled d levels too high, so such a compound's gap is typically 0.8 to 1.5 eV too narrow, and can close."], "caution": "Some of these results are doubtful; see the notes after them.", "values": {"electron_frohlich_coupling": 0.178, "electron_polaron_binding_meV": 10, "electron_polaron_mass_m_e": 0.97, "hole_frohlich_coupling": 0.195, "hole_polaron_binding_meV": 11, "hole_polaron_mass_m_e": 1.6, "mean_longitudinal_polar_phonon_meV": 56}, "structure": {"origin_choice": 2, "cell": {"a": 4.246}, "sites": [["Cu", "4b", 0, 0, 0], ["O", "2a", 0.25, 0.25, 0.25]], "relaxed_in": "r²SCAN", "starting_structure": "a measured one from the Crystallography Open Database"}, "ground_state": {"method": "r²SCAN", "program": "dft", "energy_above_hull_meV_per_atom": 27, "magnetic_order": "none"}, "notes_on_the_results": {"notes": ["ε∞ is 8.31 and ε₀ is 9.17, and 1/ε∞ − 1/ε₀, as a mean over directions, is 0.0113. The longitudinal polar modes that screen most lie between 19 and 83 meV. One mean stands for them only roughly.", "Electrons, at Γ: the conductivity mass is 0.94, and α uses ⟨√m⟩² = 0.94. Summed over the polar modes, α is 0.18, and with a mean phonon of 56 meV the length √(ħ/2mω) is 8.5 Å. The polaron is bound by 10.1 meV, and its mass is 0.97.", "Holes, at Γ: the conductivity mass is 1.5, and α uses ⟨√m⟩² = 1.1, over 3 bands. Summed over the polar modes, α is 0.19, and with a mean phonon of 56 meV the length √(ħ/2mω) is 7.8 Å. The polaron is bound by 11.0 meV, and its mass is 1.6. By direction and band, the masses run from about 0.16 to 3.4 or more, so one mass stands for them only roughly.", "With so narrow a calculated gap, ε∞ and a light band's mass can be far off, and the polarons' values with them."]}, "run_times": {"this_property": ["r²SCAN DFPT Γ-point phonons, permittivity and Born charges with their ground state (6 atoms, 500 k-points, 1,152-point k-mesh for the field's response in a reduced basis): 79 s on 16 vCPUs (AMD EPYC).", "r²SCAN single point with band energies (6 atoms, 250 k-points, bands at 49 k-points): 4 s on 4 vCPUs (Intel Xeon).", "Together these used 21 vCPU-minutes."]}}